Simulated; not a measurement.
{"formula": "Er(IO3)3", "space_group": "P2_1/c", "property": "Bader charges", "method": {"name": "r²SCAN, with Bader's analysis of the density", "program": "our DFT code", "known_error": "In our tests on ten compounds of lanthanides with 4f in the core, our DFT code's charge on the lanthanide was 0.03 to 0.08 e higher than VASP's, and no other element's differed by more."}, "notes": ["Sites are numbered by element in the order of the structure's list, and are given only where an element's atoms differ by 0.05 e or more.", "A Bader charge is not an oxidation state: in a salt it's usually smaller, and in an alloy it also counts how the atoms share the space.", "Our own script averages the atoms' charges, and gives any maximum of the density on a bond between two like atoms of a non-metal or metalloid to those atoms.", "The values leave out spin–orbit coupling.", "The remaining notes are on the crystal's structure and ground state.", "Er is calculated as trivalent, with its 4f electrons held in the core, so their moment and levels are left out. Its PAW file is pslibrary's, regenerated with an added f projector that was set by agreement with VASP.", "The gap in r²SCAN is usually too narrow, but the 4f levels that are left out, above all Pr's and Tb's, can really lie inside a wide gap, and make the real one narrower still.", "The ground state's values with spin–orbit coupling are our DFT code's without it, plus the changes that VASP finds in r²SCAN, since our DFT code can't add it with our PAW files that hold 4f electrons in the core."], "values": {"mean_charges_e": {"Er": 2.32, "I": 2.74, "O": -1.17}, "charges_of_unlike_sites_e": {"I1": 2.76, "I2": 2.76, "I3": 2.69, "O1": -1.19, "O2": -1.19, "O3": -1.17, "O4": -1.22, "O5": -1.15, "O6": -1.13, "O7": -1.13, "O8": -1.16, "O9": -1.19}, "mean_basin_volumes_Å3": {"Er": 12.5, "I": 16.4, "O": 15.0}}, "structure": {"cell": {"a": 8.684, "b": 6.087, "c": 16.434, "beta": 114.73}, "sites": [["Er", "4e", 0.1486, 0.2203, 0.1072], ["I", "4e", 0.0757, 0.197, 0.358], ["I", "4e", 0.3523, 0.6511, 0.5198], ["I", "4e", 0.4173, 0.5933, 0.8014], ["O", "4e", 0.061, 0.0421, 0.6852], ["O", "4e", 0.0914, 0.5955, 0.6691], ["O", "4e", 0.1237, 0.144, 0.4738], ["O", "4e", 0.123, 0.6482, 0.4828], ["O", "4e", 0.3439, 0.179, 0.2569], ["O", "4e", 0.3441, 0.5802, 0.8898], ["O", "4e", 0.349, 0.0571, 0.9382], ["O", "4e", 0.3618, 0.0125, 0.637], ["O", "4e", 0.3822, 0.0274, 0.1146]], "relaxed_in": "r²SCAN", "starting_structure": "a calculated one from the Materials Project"}, "ground_state": {"method": "r²SCAN", "program": "our DFT code", "energy_above_hull_meV_per_atom": 0, "magnetic_order_without_4f_moments": "none"}, "run_times": {"this_property": ["Our DFT code, r²SCAN single point with Bader charges (52 atoms, 48 k-points): 59 s on 16 vCPUs (AMD EPYC)."]}}